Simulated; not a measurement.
{"material": "amorphous SiO₂/largely crystalline HfO₂ with an oxide layer of 75% Be and 25% Ti", "family": "dipole layers between amorphous silica and largely crystalline hafnia", "design": {"dopant": "Ti", "codopant": "Be", "share": 75}, "added_cations_1e14_per_cm2": {"Be": 5.44, "Ti": 1.81}, "method": "Learned potentials made this structure. NEP89 quenched the two films, and PET-MAD relaxed them, and then, with every mass set to 25 u, melted the middle of the stack at 5000 K, held it at 3200 K for 4.5 ps, cooled it to 1400 K in 9 ps and then to 100 K, and relaxed it. r²SCAN at 500 eV (PAW, Γ point, dipole correction) then relaxed it for up to 12 steps, towards 0.12 eV/Å. Atoms tagged 0 stayed where the potentials put them, and those tagged 2 moved as one body. The undoped stacks' and crystalline oxides' values were calculated beforehand in the DFT code, with the same PAW files. A threshold shift is the vacuum step of a blank, which is the same stack with a layer of HfO₂, less this stack's.", "check_against_measurements": "This method missed its check: for six elements, differences between mean shifts were 0.32 V off, where 0.25 was allowed and predicting no change gives 0.44. That supports a large change's direction, and not its size. The other quantities are unchecked. No measured shift was compared for Be. Measured with Ti alone, in other stacks: about +0.25 V for 1 nm of its oxide (Maeng et al., Applied Physics Letters 96, 082905, 2010).", "limits": "There is no silicon channel, gate metal or fixed charge, and the layer was put at the interface by hand. The potentials have no explicit long-range electrostatics. PET-MAD's energies favour large dipoles more than r²SCAN's do, so it probably exaggerates differences between layers. The slab's free faces can set its gap. The melt's height is fixed by an assumed volume for each oxide, which the added thickness mostly repeats.", "note": "This is one small glass. Its step scatters from glass to glass by 0.6 to 1.2 V, depending on the layer, so only the mean of many is a prediction. A state's shares are as the DFT code divides it among the atoms, and another division would give other shares.", "zero_of_the_shifts": "The blank only adds HfO₂ to HfO₂, which should shift nothing, yet its vacuum step lies 0.26 ± 0.05 V from that of the stack with no layer, for an unknown cause. So the zero of these shifts is unsure by about that much, and those from the blank were mostly more negative than the measured ones.", "threshold_shift_of_all_cells_V": {"mean": 0.125, "standard_error": 0.074, "cells": 128, "mean_from_the_stack_with_no_layer": 0.389}, "r2SCAN": {"vacuum_step_hafnia_less_silica_eV": -2.715, "slab_gap_eV": 2.501, "highest_filled_state_shares": {"Si": 0.04, "O": 0.94, "Hf": 0.0, "Be": 0.02, "Ti": 0.0}, "lowest_empty_state_shares": {"Si": 0.0, "O": 0.42, "Hf": 0.57, "Be": 0.0, "Ti": 0.01}, "threshold_shift_V": 0.862, "largest_force_left_eV_per_angstrom": 0.099, "dopants": {"Be": {"effective_coordination_number": 2.85, "oxygen_bond_angstrom": 1.546, "share_of_its_oxygens_on_Si": 0.67, "share_of_its_oxygens_on_Hf": 0.33}, "Ti": {"effective_coordination_number": 3.84, "oxygen_bond_angstrom": 1.842, "share_of_its_oxygens_on_Si": 0.44, "share_of_its_oxygens_on_Hf": 0.56}}, "Si_O_Si_bridges": 40, "oxygens_on_one_Si": 16, "O_O_bonds": 0}, "structure_from_the_learned_potentials": {"cell_angstrom": [10.5, 10.5, 28.0], "elements": "Si Si Si O O O O O Si O O O O O O O O O Si O Si O O O Si O O O O O Si O Si O O Si Si O Si Si Si O O O Si O O O Si O O Si O Si Si O O O O O O O O Si O O O Si Si O Si Si Hf O O Hf Hf O Hf O O O O O O Hf O Hf O Hf Hf O O Hf Hf O O O O Hf O O Hf O O O O Hf Hf Hf O Hf O O O O O Hf O O O O O Hf O Hf Hf O Hf O O O Hf O Hf O O O O O Hf O O O Be Be Be Ti O O O O Be O Be O O O O O Ti Be", "tags": "101000110010010110110100101010110101100011110110011011010001100101011000122122212221121222221212122211121121112211112121112121221111222221211121111111111111111111", "positions_angstrom": [[1.286, 9.195, 15.318], [5.356, 6.507, 5.867], [5.564, 1.511, 9.21], [4.18, 5.397, 5.706], [1.628, 4.806, 5.635], [1.114, 8.47, 7.801], [4.745, 2.253, 10.437], [3.447, 6.401, 15.091], [8.049, 5.33, 6.079], [6.78, 2.412, 8.532], [9.597, 10.31, 12.505], [6.089, 2.103, 6.015], [2.906, 4.525, 7.931], [2.465, 3.667, 11.716], [0.042, 10.028, 6.003], [8.81, 3.206, 11.645], [7.884, 8.703, 13.59], [6.75, 5.894, 5.274], [3.021, 5.565, 9.136], [2.514, 10.224, 15.105], [1.043, 8.726, 6.209], [5.697, 8.102, 9.646], [2.514, 9.02, 5.65], [9.442, 9.755, 8.335], [0.696, 2.023, 9.385], [4.476, 9.098, 7.553], [1.453, 7.912, 14.341], [7.927, 3.803, 6.588], [3.99, 0.766, 13.554], [8.487, 1.21, 6.784], [9.669, 4.205, 10.748], [2.294, 2.177, 9.642], [0.017, 8.71, 8.959], [0.102, 5.028, 11.9], [3.513, 2.834, 5.994], [2.513, 1.166, 14.12], [8.495, 3.014, 13.231], [0.571, 7.324, 5.549], [4.574, 1.642, 6.367], [4.758, 7.742, 8.387], [3.398, 3.128, 10.446], [10.205, 1.182, 10.366], [6.174, 0.187, 9.766], [6.876, 2.894, 13.218], [0.358, 5.767, 5.988], [0.155, 3.51, 9.686], [0.452, 9.284, 10.393], [5.62, 6.753, 7.45], [9.351, 6.058, 8.514], [1.735, 5.753, 10.104], [8.82, 5.137, 9.748], [4.083, 9.208, 5.973], [4.009, 4.63, 10.031], [1.734, 5.125, 11.601], [9.804, 0.37, 7.207], [9.7, 7.393, 9.299], [4.896, 7.964, 5.248], [0.142, 5.61, 7.609], [4.504, 1.344, 7.971], [8.86, 4.477, 13.943], [2.405, 6.204, 12.592], [0.369, 1.413, 7.911], [4.37, 0.25, 5.549], [2.146, 6.466, 14.158], [9.456, 5.36, 5.252], [8.209, 9.496, 10.81], [3.315, 7.041, 8.554], [9.732, 10.255, 10.898], [5.869, 3.088, 14.46], [8.207, 6.273, 7.4], [3.06, 4.377, 6.307], [7.349, 2.369, 6.996], [6.087, 7.901, 16.629], [9.825, 5.183, 22.696], [6.329, 7.99, 22.751], [8.089, 10.116, 18.501], [1.079, 9.141, 22.32], [9.827, 10.433, 22.697], [8.076, 3.89, 22.325], [4.757, 4.191, 14.188], [1.077, 7.671, 20.93], [1.076, 5.147, 20.738], [2.826, 5.183, 22.691], [1.01, 3.563, 16.894], [2.852, 0.971, 19.043], [2.827, 1.307, 21.221], [8.068, 1.297, 17.187], [8.079, 9.14, 22.324], [6.324, 2.74, 22.752], [6.326, 1.304, 21.227], [1.077, 3.891, 22.319], [8.075, 2.42, 20.938], [6.314, 8.972, 18.495], [2.828, 6.557, 21.221], [8.348, 4.974, 18.626], [4.586, 10.396, 20.739], [6.448, 3.971, 18.642], [2.828, 7.993, 22.747], [4.582, 5.147, 20.74], [4.578, 3.891, 22.322], [2.689, 2.257, 15.287], [2.692, 3.676, 18.849], [0.959, 10.022, 18.633], [8.078, 7.67, 20.935], [7.547, 6.358, 17.364], [9.913, 3.598, 19.023], [8.076, 5.144, 20.741], [2.897, 7.408, 17.512], [7.832, 5.376, 15.588], [2.708, 2.23, 17.307], [4.58, 7.671, 20.933], [9.825, 1.305, 21.224], [2.775, 6.193, 19.156], [9.781, 1.02, 19.11], [1.212, 1.139, 13.255], [8.929, 4.164, 16.85], [8.076, 10.395, 20.742], [6.156, 2.24, 17.279], [6.326, 5.181, 22.698], [9.734, 9.066, 18.63], [4.779, 6.418, 17.622], [1.496, 5.968, 16.991], [1.076, 10.396, 20.737], [9.855, 2.302, 17.478], [9.83, 7.992, 22.747], [4.485, 10.065, 18.658], [4.581, 9.141, 22.322], [1.075, 2.42, 20.93], [1.039, 4.905, 18.69], [4.473, 0.845, 17.07], [6.206, 1.054, 19.031], [9.897, 6.192, 19.119], [6.328, 6.554, 21.225], [4.578, 2.422, 20.932], [9.826, 6.556, 21.223], [6.328, 10.431, 22.7], [2.828, 10.434, 22.69], [6.754, 3.67, 15.744], [2.825, 2.743, 22.745], [4.248, 8.836, 16.896], [4.476, 4.727, 18.638], [4.443, 3.392, 17.145], [9.828, 2.742, 22.749], [2.76, 8.878, 18.953], [10.25, 0.777, 13.588], [6.613, 9.296, 9.976], [8.279, 9.47, 12.38], [4.622, 0.025, 15.183], [5.738, 9.239, 15.005], [5.728, 1.63, 15.219], [9.262, 1.888, 14.038], [9.31, 6.708, 14.834], [1.178, 4.83, 16.011], [7.947, 8.919, 16.469], [4.776, 5.608, 14.763], [1.011, 5.287, 14.526], [6.117, 6.377, 15.149], [1.348, 8.73, 16.863], [10.33, 9.826, 14.949], [0.946, 1.006, 17.211], [8.909, 8.552, 14.972], [10.024, 5.503, 13.961]]}, "structure_after_r2SCAN": {"cell_angstrom": [10.5, 10.5, 28.0], "elements": "Si Si Si O O O O O Si O O O O O O O O O Si O Si O O O Si O O O O O Si O Si O O Si Si O Si Si Si O O O Si O O O Si O O Si O Si Si O O O O O O O O Si O O O Si Si O Si Si Hf O O Hf Hf O Hf O O O O O O Hf O Hf O Hf Hf O O Hf Hf O O O O Hf O O Hf O O O O Hf Hf Hf O Hf O O O O O Hf O O O O O Hf O Hf Hf O Hf O O O Hf O Hf O O O O O Hf O O O Be Be Be Ti O O O O Be O Be O O O O O Ti Be", "tags": "101000110010010110110100101010110101100011110110011011010001100101011000122122212221121222221212122211121121112211112121112121221111222221211121111111111111111111", "positions_angstrom": [[0.96, 8.992, 15.558], [5.356, 6.507, 5.867], [5.564, 1.505, 9.207], [4.18, 5.397, 5.706], [1.628, 4.806, 5.635], [1.114, 8.47, 7.801], [4.712, 2.208, 10.439], [3.093, 6.09, 15.373], [8.049, 5.33, 6.079], [6.78, 2.412, 8.532], [9.569, 10.28, 12.565], [6.089, 2.103, 6.015], [2.906, 4.525, 7.931], [2.47, 3.628, 11.733], [0.042, 10.028, 6.003], [8.514, 3.333, 11.678], [7.676, 8.82, 13.701], [6.75, 5.894, 5.274], [3.02, 5.558, 9.153], [2.147, 10.061, 15.281], [1.043, 8.726, 6.209], [5.674, 8.1, 9.661], [2.514, 9.02, 5.65], [9.442, 9.755, 8.335], [0.638, 1.998, 9.406], [4.476, 9.098, 7.553], [1.198, 7.719, 14.589], [7.927, 3.803, 6.588], [3.758, 0.558, 13.819], [8.487, 1.21, 6.784], [9.53, 4.178, 10.75], [2.231, 2.192, 9.656], [0.017, 8.71, 8.959], [0.026, 4.885, 11.87], [3.513, 2.834, 5.994], [2.274, 1.008, 14.334], [8.242, 3.085, 13.263], [0.571, 7.324, 5.549], [4.574, 1.642, 6.367], [4.758, 7.742, 8.387], [3.378, 3.11, 10.44], [10.164, 1.14, 10.418], [6.201, 0.189, 9.762], [6.661, 2.749, 13.434], [0.358, 5.767, 5.988], [-0.002, 3.441, 9.696], [0.418, 9.255, 10.42], [5.62, 6.753, 7.45], [9.351, 6.058, 8.514], [1.776, 5.748, 10.193], [8.764, 5.156, 9.734], [4.083, 9.208, 5.973], [4.011, 4.595, 10.023], [1.646, 5.035, 11.651], [9.804, 0.37, 7.207], [9.708, 7.39, 9.299], [4.896, 7.964, 5.248], [0.142, 5.61, 7.609], [4.504, 1.344, 7.971], [8.492, 4.521, 14.085], [2.169, 6.018, 12.835], [0.369, 1.413, 7.911], [4.37, 0.25, 5.549], [1.84, 6.25, 14.384], [9.456, 5.36, 5.252], [8.166, 9.459, 10.886], [3.315, 7.041, 8.554], [9.687, 10.198, 10.938], [5.646, 2.876, 14.683], [8.207, 6.273, 7.4], [3.06, 4.377, 6.307], [7.349, 2.369, 6.996], [5.721, 7.694, 16.941], [9.433, 4.93, 22.978], [5.936, 7.737, 23.034], [7.725, 9.902, 18.745], [0.686, 8.888, 22.602], [9.435, 10.18, 22.979], [7.684, 3.637, 22.607], [4.507, 3.954, 14.423], [0.685, 7.418, 21.212], [0.683, 4.894, 21.02], [2.434, 4.93, 22.974], [0.655, 3.371, 17.131], [2.489, 0.746, 19.303], [2.435, 1.054, 21.504], [7.717, 1.141, 17.462], [7.687, 8.887, 22.607], [5.932, 2.487, 23.034], [5.934, 1.051, 21.509], [0.684, 3.638, 22.602], [7.682, 2.166, 21.22], [5.939, 8.763, 18.808], [2.436, 6.304, 21.504], [7.978, 4.771, 18.893], [4.193, 10.143, 21.021], [6.078, 3.772, 18.91], [2.436, 7.74, 23.029], [4.19, 4.894, 21.022], [4.185, 3.638, 22.604], [2.402, 2.056, 15.547], [2.31, 3.448, 19.109], [0.597, 9.81, 18.9], [7.685, 7.417, 21.218], [7.178, 6.176, 17.654], [9.534, 3.378, 19.3], [7.684, 4.891, 21.024], [2.524, 7.197, 17.811], [7.48, 5.22, 15.86], [2.354, 2.018, 17.553], [4.187, 7.418, 21.216], [9.432, 1.052, 21.507], [2.38, 5.961, 19.443], [9.408, 0.796, 19.382], [1.115, 1.156, 13.309], [8.624, 4.033, 17.108], [7.684, 10.142, 21.024], [5.8, 2.048, 17.54], [5.934, 4.928, 22.981], [9.374, 8.853, 18.883], [4.405, 6.209, 17.942], [1.096, 5.792, 17.274], [0.683, 10.143, 21.02], [9.502, 2.106, 17.754], [9.438, 7.739, 23.03], [4.114, 9.854, 18.926], [4.188, 8.888, 22.605], [0.682, 2.167, 21.213], [0.66, 4.691, 18.956], [4.136, 0.634, 17.314], [5.819, 0.847, 19.298], [9.516, 5.967, 19.412], [5.936, 6.301, 21.508], [4.185, 2.168, 21.215], [9.434, 6.303, 21.506], [5.935, 10.178, 22.983], [2.436, 10.18, 22.973], [6.475, 3.475, 16.0], [2.433, 2.49, 23.028], [3.885, 8.614, 17.188], [4.094, 4.502, 18.916], [4.09, 3.191, 17.412], [9.435, 2.489, 23.031], [2.389, 8.65, 19.26], [10.128, 0.99, 13.381], [6.584, 9.286, 10.002], [8.22, 9.472, 12.469], [4.331, -0.171, 15.436], [5.406, 8.999, 15.28], [5.476, 1.427, 15.468], [9.158, 1.994, 13.952], [8.908, 6.671, 15.167], [0.802, 4.665, 16.27], [7.53, 8.822, 16.775], [4.443, 5.356, 15.026], [0.618, 5.165, 14.785], [5.748, 6.173, 15.456], [1.063, 8.573, 17.117], [9.984, 9.567, 15.258], [0.587, 0.816, 17.493], [8.478, 8.512, 15.213], [9.641, 5.52, 14.351]]}, "run_times": ["melt and quench of 2 cells with the learned potential PET-MAD, 64 runs (162 atoms): 3,351 to 7,059 s each on 4 vCPUs (AMD EPYC).", "r²SCAN relaxation, 128 runs (162 atoms): 124 to 1,234 s each on 16 vCPUs (AMD EPYC, Intel Xeon).", "HSE06 single point, 4 runs (162 atoms): 381 to 1,154 s each on 16 vCPUs (AMD EPYC, Intel Xeon)."]}